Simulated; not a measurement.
{"formula": "RuCl2F", "space_group": "Immm", "property": "magnetic ground state among collinear orders", "method": {"name": "r²SCAN+rVV10", "program": "dft", "known_error": "On oxides and halides that come out as metals without a U in our tests, it told rightly whether a magnet has a net moment or is an antiferromagnet in 25 of 44, and gave moments to 32 of 38 that have no magnetic order. Its competing phases and elements may have used any of our builds. Put on one zero, their energies agreed within 0.13 meV per atom in nine of ten, but about one magnetic run in fifty ended in another state."}, "notes": ["The moments are spins alone, and a site's is that within a sphere whose radius is about 0.4 of its atom's shortest bond. That holds only a third to three quarters of a 4d or 5d ion's spin.", "Without a U, r²SCAN+rVV10 can turn an insulating oxide or halide with moments into a metal.", "r²SCAN+rVV10 can give a metal moments that are too large, or that the real one lacks, and can choose the wrong order."], "caution": "Some of these results are doubtful; see the notes after them.", "values": {"magnetic_order": "ferromagnetic", "kind_of_order_is_decided_in_this_method": false, "net_moment_μB_per_formula_unit": 1.0, "magnetisation_T": 0.15, "site_moments_μB": {"Ru": 0.6, "F": 0.1}, "spin_polarisation_at_fermi_level_percent": -100, "whole_band_gap_of_the_insulating_spin_eV": 1.1, "list_of_orders": [{"order": "parallel spins", "energy_meV_per_magnetic_atom": 0}, {"order": "spins opposed in none of the Ru–Ru pairs at 3.50 Å, none at 3.95 Å and all at 6.08 Å", "energy_meV_per_magnetic_atom": 0.2}, {"order": "spins opposed in half of the Ru–Ru pairs at 3.50 Å, none at 3.95 Å and 1/4 at 6.08 Å", "energy_meV_per_magnetic_atom": 13.5}, {"order": "spins opposed in half of the Ru–Ru pairs at 3.50 Å, none at 3.95 Å and 3/4 at 6.08 Å", "energy_meV_per_magnetic_atom": 13.8}, {"order": "spins opposed in half of the Ru–Ru pairs at 3.50 Å, all at 3.95 Å and half at 6.08 Å", "energy_meV_per_magnetic_atom": 40}]}, "structure": {"cell": {"a": 3.498, "b": 3.954, "c": 10.949}, "sites": [["Ru", "2a", 0, 0, 0], ["Cl", "4j", 0.5, 0, 0.1438], ["F", "2d", 0.5, 0, 0.5]], "relaxed_in": "r²SCAN+rVV10", "starting_structure": "a calculated one from the Alexandria database"}, "ground_state": {"method": "r²SCAN+rVV10", "program": "dft", "energy_above_hull_meV_per_atom": 28}, "notes_on_the_results": {"notes": ["By their coarse meshes of k-points, the list's energies can be several meV off.", "The polarisation is averaged over about 0.1 eV, and is negative since it favours the minority spin.", "The magnetic order is undecided, since the lowest states are too close to rank with confidence. One of them has opposed spins and no net moment, and the values are for another. The pairs that F bridges at over 140° are Ru–F–Ru at 3.95 Å (180°).", "This is the lowest state found from 13 collinear starts. The list's distances and energies, per Ru, are from rougher runs with fewer k-points, on the structure relaxed from parallel spins. With the two compared states relaxed and with the full k-points, the best other state lies 0.7 meV per Ru higher. The list leaves out further states, from +24 up.", "It is a half-metal, with its gap in the majority spin.", "The ground state leaves out spin–orbit coupling, which is strong on Ru, and can change or remove the moments, and with them the order and any gap."]}}